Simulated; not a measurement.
{"formula": "Cu6Zn6Sn", "space_group": "Immm", "property": "relaxed structure and formation energy", "method": {"name": "r²SCAN", "program": "dft", "known_error": "On alloys and other crystals with few anions or none in our tests, it missed measured formation enthalpies by 0.05 eV per atom and volumes by 1.5% on average. Its competing phases and elements may have used any of our builds. Put on one zero, their energies agreed within 0.13 meV per atom in nine of ten, but about one magnetic run in fifty ended in another state."}, "notes": ["A learned potential took the relaxation's first steps, and DFT finished it. No distortion of lower symmetry was looked for, except any that an order of spins or orbitals brings, so the crystal may be unstable against one.", "The values with spin–orbit coupling rest on a further run, with no atom moved. All the others leave it out.", "The hull is built from a list of measured and predicted phases of these elements, in the same method. Most of those were relaxed by a learned potential and then loosely by DFT, which in a few left the potential's cell as it was.", "In our tests the cohesive energies of 22 transition metals missed by 0.4 eV per atom on average, and a compound carries its elements' errors in proportion.", "The states at the Fermi level are averaged over about 0.1 eV.", "A label such as Cu1 counts that element's sites, in the structure's order.", "The formation energy is relative to fcc Cu, hcp Zn and grey Sn.", "Our list of phases has no other structure of this formula, so none was compared.", "r²SCAN puts grey tin, the reference for Sn, about 0.1 eV per atom too far below white tin, the metal (against the real difference in Mehl et al., arXiv:2010.07168). So a metal's formation energy can be about 0.1 eV too high for each Sn atom, as our fit to measured intermetallics also finds, with a wide scatter. That changes its energy above the hull only where elemental Sn is a competing phase."], "values": {"formation_energy_eV_per_atom": -0.025, "energy_above_hull_meV_per_atom": 77, "cohesive_energy_eV_per_atom": 2.75, "band_gap_eV": 0.0, "states_at_fermi_level_per_eV_per_atom": 0.22, "unenhanced_sommerfeld_coefficient_mJ_per_K2_per_mol_of_atoms": 0.52, "density_g_per_cm3": 8.26, "volume_Å3_per_atom": 13.8, "magnetic_order": "none", "formation_energy_with_spin_orbit_eV_per_atom": -0.024, "band_gap_with_spin_orbit_eV": 0.0, "states_at_fermi_level_with_spin_orbit_per_eV_per_atom": 0.22, "dimensions_of_bonding": 3, "is_polar": false, "nearest_neighbours_Å": {"Cu–Cu": 2.46, "Cu–Zn": 2.47, "Zn–Zn": 2.57, "Zn–Sn": 2.91}, "neighbours": {"Cu1": "4 Cu at 2.49 Å, 6 Zn (2 at 2.61 and 4 at 2.64 Å) and 2 Sn at 3.14 Å [distorted icosahedron]", "Cu2": "4 Cu (2 at 2.46 and 2 at 2.49 Å), 6 Zn (2 at 2.47, 2 at 2.60 and 2 at 2.61 Å) and 2 Sn at 3.26 Å [distorted icosahedron]", "Zn1": "6 Cu (4 at 2.61 and 2 at 2.64 Å), 7 Zn (1 at 2.63, 2 at 2.86 and 4 at 3.07 Å) and 1 Sn at 2.91 Å", "Zn2": "6 Cu (4 at 2.47 and 2 at 2.64 Å), 4 Zn (2 at 2.76 and 2 at 2.86 Å) and 2 Sn at 3.03 Å [distorted icosahedron]", "Zn3": "7 Zn (1 at 2.57, 2 at 2.76 and 4 at 3.07 Å), 6 Cu (4 at 2.60 and 2 at 2.61 Å) and 1 Sn at 3.03 Å", "Sn": "8 Zn (2 at 2.91 and 6 at 3.03 Å) and 12 Cu (4 at 3.14 and 8 at 3.26 Å)"}, "lowest_mixture_of_other_formulas": [{"formula": "Cu5Zn8", "space_group": "I-43m", "share_of_atoms": 0.632, "formation_energy_eV_per_atom": -0.126, "structure_is_from": "the Materials Project"}, {"formula": "Cu3Zn", "space_group": "Pm-3m", "share_of_atoms": 0.291, "formation_energy_eV_per_atom": -0.076, "structure_is_by_analogy": true}, {"formula": "Sn", "share_of_atoms": 0.077}], "energy_above_that_mixture_meV_per_atom": 77}, "structure": {"cell": {"a": 4.92, "b": 8.452, "c": 8.627}, "sites": [["Cu", "4g", 0, 0.2317, 0], ["Cu", "8k", 0.25, 0.25, 0.25], ["Zn", "4h", 0, 0.1556, 0.5], ["Zn", "4i", 0, 0, 0.2058], ["Zn", "4j", 0.5, 0, 0.3512], ["Sn", "2b", 0, 0.5, 0.5]], "relaxed_in": "r²SCAN", "before_relaxation": {"source": "a calculated one from the Alexandria database", "space_group": "Immm", "cell": {"a": 4.995, "b": 8.615, "c": 8.749}, "sites": [["Cu", "4g", 0, 0.2339, 0], ["Cu", "8k", 0.25, 0.25, 0.25], ["Zn", "4h", 0, 0.155, 0.5], ["Zn", "4i", 0, 0, 0.2013], ["Zn", "4j", 0.5, 0, 0.3505], ["Sn", "2b", 0, 0.5, 0.5]]}}, "notes_on_the_results": {"notes": ["No lower state came from starting with parallel spins."]}, "run_times": {"relaxation_and_ground_state": ["The learned potential PET-MAD, first guess at the structure, which DFT may not use (13 atoms): 12 s on 4 vCPUs (AMD EPYC).", "r²SCAN single point, 4 runs (13 atoms): from 9 s (180 k-points, light settings) to 15 s (180 k-points, spin-polarised, light settings) on 4 vCPUs (AMD EPYC), summing to 47 s.", "r²SCAN single point (13 atoms, 500 k-points): 15 s on 16 vCPUs (Intel Xeon).", "r²SCAN relaxation, 2 runs (13 atoms): 9 s (256 k-points, 5 steps) and 12 s (500 k-points, 6 steps) on 16 vCPUs (AMD EPYC).", "r²SCAN single point with band energies (13 atoms, 256 k-points, bands at 228 k-points): 34 s on 16 vCPUs (Intel Xeon).", "r²SCAN single point with density of states (13 atoms, 144 k-points, 1,152-point k-mesh for the density of states): 25 s on 16 vCPUs (Intel Xeon).", "r²SCAN+SOC single point with density of states (13 atoms, 144 k-points, 1,152-point k-mesh for the density of states): 63 s on 16 vCPUs (Intel Xeon).", "Together these used 46 vCPU-minutes."]}}